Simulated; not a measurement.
{"formula": "Sr3Zn2Al2", "space_group": "Pbcm", "property": "electric field gradients and quadrupole couplings", "method": {"name": "r²SCAN", "program": "dft", "known_error": "In our tests on 74 crystals, 83 quadrupole couplings of various elements lay typically 10% from the measured ones, and within 25% four times in five, though small ones can be far off."}, "notes": ["The gradients are for atoms at rest. Vzz is the tensor's principal value of largest size. A coupling is the size of eQVzz/h, for the isotope's tabulated quadrupole moment Q (Stone, IAEA, INDC(NDS)-0833, 2021). A site's number counts its element's sites in the structure's order."], "caution": "Some of these results are doubtful; see the notes after them.", "structure": {"cell": {"a": 6.245, "b": 8.701, "c": 14.508}, "sites": [["Sr", "4d", 0.1549, 0.2406, 0.25], ["Sr", "8e", 0.371, 0.6136, 0.6023], ["Zn", "8e", 0.1196, 0.5333, 0.09], ["Al", "4c", 0.1144, 0.25, 0], ["Al", "4d", 0.3231, 0.5913, 0.25]], "relaxed_in": "r²SCAN", "starting_structure": "a calculated one from the Alexandria database"}, "values": {"sites": {"Sr1": {"Vzz_1e21_V_per_m2": 3.82, "asymmetry": 0.81, "isotope": "87Sr", "quadrupole_coupling_size_MHz": 28.1, "highest_NQR_line_MHz": 4.43}, "Sr2": {"Vzz_1e21_V_per_m2": 5.05, "asymmetry": 0.78, "isotope": "87Sr", "quadrupole_coupling_size_MHz": 37.3, "highest_NQR_line_MHz": 5.89}, "Zn": {"Vzz_1e21_V_per_m2": 5.4, "asymmetry": 0.31, "isotope": "67Zn", "quadrupole_coupling_size_MHz": 15.9, "highest_NQR_line_MHz": 4.7}, "Al1": {"Vzz_1e21_V_per_m2": -0.29, "asymmetry": 0.16, "Vzz_axis": "along c", "isotope": "27Al", "quadrupole_coupling_size_MHz": 1.04, "highest_NQR_line_MHz": 0.311}, "Al2": {"Vzz_1e21_V_per_m2": -1.37, "asymmetry": 0.13, "Vzz_axis": "at 84° to its shortest bond (to Zn)", "isotope": "27Al", "quadrupole_coupling_size_MHz": 4.87, "highest_NQR_line_MHz": 1.46}}}, "ground_state": {"method": "r²SCAN", "program": "dft", "energy_above_hull_meV_per_atom": 43, "magnetic_order": "none"}, "notes_on_the_results": {"notes": ["At Al1, a coarser mesh of k-points changes the gradient by 5%.", "By Löwdin's projections, Al1's p orbital along the axis of Vzz holds 1.00 electrons, and the two across it 0.99 each on average; Al2's p orbital along the axis of Vzz holds 0.95 electrons, and the two across it 0.89 each on average. These counts move charge from anions to cations, so they compare only between sites with like neighbours, and to about 0.03 electron. In our tests an imbalance of under 0.2 electron followed the gradient poorly.", "At Sr1, Sr2 and Zn, a coarser mesh of k-points may change the gradient by up to a quarter, or by 0.04 × 10²¹ V/m² where it is small.", "Where the asymmetry is near 1, Vzz's sign and axis say little."]}, "run_times": {"this_property": ["r²SCAN single point with electric field gradients, 2 runs (28 atoms): 29 s (126 k-points) and 29 s (105 k-points) on 16 vCPUs (Intel Xeon).", "r²SCAN single point (28 atoms, 120 k-points): 60 s on 16 vCPUs (Intel Xeon).", "Together these used 31 vCPU-minutes."]}}